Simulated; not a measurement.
{"formula": "BaTi4O9", "space_group": "Pmmn", "property": "point defect", "of": {"defect": "Nb on Ti's site", "site": ["Ti", "4e", 0.25, 0.538, 0.695]}, "method": {"name": "DD-RSH-CAM supercell at one k-point, with the atoms relaxed from where r²SCAN left them after a search in PBEsol, and corrected for its size, with r²SCAN's changes of energy in a larger supercell of 224 atoms", "program": "Our DFT code for the hybrid's energies, with VASP 6.6.1 for the search and the defect's orbitals, our DFT code for the band gap and the permittivities, and pydefect 0.10.1 for the correction", "known_error": "Seventeen donors' levels were 0.19 eV from measured ones on average, but the six deeper than 0.1 eV were 0.4 off and the worst 1.7; those tests had no larger supercell and no relaxation in the hybrid. Those checks against measurement, and any on this hybrid's levels in the notes, took its energies from VASP, and weren't repeated with our DFT code's, which are used here."}, "notes": ["Where Nb has a partly filled d or f shell, its levels are less sure, since its starting structures and spins come from semilocal functionals, and a hybrid too can misplace such a shell.", "Each charge's spin was chosen at a k-point that splits degenerate levels, and in PBEsol unless another came close there, so a higher one may be the true one. Only the nearest neighbours are listed, so longer bonds may be left out. An element's sites are numbered in the order in which the structure lists them.", "The remaining notes are on the crystal's structure and ground state.", "In a wide-gap oxide of Ti, V, Nb, Ta, Mo or W, the gap in r²SCAN is typically 0 to 15% below the measured edge of absorption, by our tests."], "structure": {"origin_choice": 2, "cell": {"a": 3.786, "b": 14.571, "c": 6.323}, "sites": [["Ba", "2a", 0.25, 0.25, 0.2118], ["Ti", "4e", 0.25, 0.538, 0.695], ["Ti", "4e", 0.25, 0.6284, 0.248], ["O", "2b", 0.25, 0.75, 0.1604], ["O", "4e", 0.25, 0.0104, 0.3485], ["O", "4e", 0.25, 0.0994, 0.7593], ["O", "4e", 0.25, 0.5956, 0.938], ["O", "4e", 0.25, 0.6511, 0.5431]], "relaxed_in": "r²SCAN", "starting_structure": "a calculated one from the Materials Project"}, "values": {"host_band_gap_eV": 5.73, "stable_charges": [1, 0, -1], "transition_levels": [{"charges": "+1/0", "above_valence_band_eV": 4.49, "below_conduction_band_eV": 1.24}, {"charges": "0/-1", "above_valence_band_eV": 5.46, "below_conduction_band_eV": 0.28}], "capture_of_a_carrier": {"charge_before": 0, "captures": "hole", "zero_phonon_line_eV": 4.49, "relaxation_energy_eV": 1.16, "mean_phonon_energy_meV": 93, "huang_rhys_factor": 12.5, "classical_barrier_to_nonradiative_capture_eV": 2.41, "emission_peak_if_radiative_eV": 3.34, "emission_width_at_300_K_eV": 0.79}}, "ground_state": {"method": "r²SCAN", "program": "our DFT code", "energy_above_hull_meV_per_atom": 9, "magnetic_order": "none"}, "notes_on_the_results": {"notes": ["Charges from +1 to −1 were calculated, in a supercell of 112 atoms whose images lie 9.9 Å apart. There, at one mean-value k-point, away from Γ, VASP relaxed 30 defect structures with PBEsol, and then, with r²SCAN, the best at each charge that the defect held. A relaxation stops, often at its first step in the second functional, once it is predicted to gain under 4 meV more in the first or 8 meV in the second, and that gain is counted. One that runs out of steps may have up to 50 meV left. The size correction (after Kumagai and Oba) uses a static permittivity of 37 to 57 by axis. Each of two sites of Ti had its own search through the charges. The numbers here are for the site Ti1, on which the defect costs least in r²SCAN, to within 0.05 eV, at a charge of −1.", "VASP then relaxed the perfect cell and four of the defect's structures in DD-RSH-CAM, on the same lattice. The perfect cell's atoms moved by up to 0.14 Å, which gained 0.64 eV, and the defect's structures were given the same moves beforehand. The valence-band top is the perfect cell's highest level, moved by r²SCAN's step from its k-point to the true top. The gap of 5.73 eV is DD-RSH-CAM's by our DFT code on r²SCAN's structure, plus the 0.12 eV by which relaxing widened it at the cell's k-point. DD-RSH-CAM's share of exact exchange falls from 100% at short range to 19% at long range, which is the inverse of the crystal's electronic permittivity, and is half way between at 0.3 Å. Where a band edge is made of d levels whose shell isn't full, DD-RSH-CAM's gap can be far too wide: by 1 to 3 eV in the monoxides from MnO to NiO (Liu et al., 2020, J. Phys.: Condens. Matter 32, 015502). In our tests it is 0.7 eV too wide in TiO₂, whose shell is empty, and in LiCoO₂, whose cobalt has no moment, it is 6.5 eV where HSE06 gives 4.2. Our DFT code then relaxed each of VASP's DD-RSH-CAM supercells further, with its own PAW files, starting from VASP's spins, and sought no other spin. The hybrid's structures, energies and forces, the potentials for its size corrections and the perfect cell's moves, gain and levels are all our DFT code's. VASP's runs give only the shapes and heights of the defect's orbitals, which decide whether a state counts, and the atoms' shares of the spin.", "With r²SCAN, VASP also relaxed the states that are stable or nearly so in a larger supercell, of 224 atoms whose images lie 14.7 Å apart, and corrected them likewise. That changed their energies by +0.02 eV at +1, +0.01 eV at 0 and +0.03 eV at −1. DD-RSH-CAM wasn't run in that cell, and its energies at those charges are given the same changes.", "As the Fermi level rises through the gap, the defect's charge goes from +1 to 0, then −1. (+1/0) lies 4.49 eV above the valence-band top and 1.24 eV below the conduction-band bottom. (0/−1) lies 5.46 eV above the valence-band top and 0.28 eV below the conduction-band bottom.", "At a charge of +1, it has 5 O at 1.78 to 2.03 Å, where Ti had 5 O at 1.73 to 2.01 Å. At a charge of 0, with one unpaired electron and 93% of the atoms' spin on one Ti, it has 5 O at 1.78 to 2.07 Å, where Ti had 5 O at 1.73 to 2.01 Å. At a charge of −1, it has 5 O at 1.79 to 2.13 Å, where Ti had 5 O at 1.73 to 2.01 Å, and lies 0.3 Å off the site.", "At a charge of 0 the defect can capture a hole from the valence-band top, which frees 4.49 eV. The atoms then move, and give 1.16 eV to phonons, so the emission peaks at 3.34 eV. Of that relaxation, 0.27 eV is the correction for the cell's size, mostly for the ions' polarisation beyond it. The motion and its forces are only those within the cell. By the forces that set off that motion, the phonons' mean energy is 93 meV, and so the Huang–Rhys factor is 13. That makes the band 0.77 eV wide at half its height in the cold, and 0.79 eV at 300 K. The two states' parabolas cross 2.4 eV up, which is the classical barrier to capture without light. Any error in DD-RSH-CAM's gap passes into these energies. Stiff modes rule the phonons' mean energy, so the Huang–Rhys factor is a lower bound. This isn't the light of a transition within Nb's own d or f shells, which wasn't calculated. This hybrid's light wasn't checked against measurement.", "The levels on the other site are only for information, and are from r²SCAN's energies in the first supercell, counted from HSE06's valence-band top. On Ti2 it costs 0.08 eV less in mid-gap, and has (+1/−1) at 4.04 eV."]}, "run_times": {"this_property": ["Our DFT code, r²SCAN DFPT permittivity and Born charges with their ground state (28 atoms, 24 k-points, further k-points of its own for the field's response): 24 s on 16 vCPUs (AMD EPYC).", "Our DFT code, RPA@r²SCAN dielectric matrix at one q-point with its ground state (28 atoms, 4 k-points, 1,455 empty bands, 150 eV screening cutoff): 68 s on 16 vCPUs (AMD EPYC).", "Our DFT code, DD-RSH-CAM single point (28 atoms, 18 k-points): 82 s on 16 vCPUs (AMD EPYC).", "Our DFT code, DD-RSH-CAM's screened stand-in single point with band energies (28 atoms, 18 k-points, bands at 8 k-points): 3.9 min on 16 vCPUs (AMD EPYC).", "Our DFT code, r²SCAN single point (28 atoms, 24 k-points): 21 s on 4 vCPUs (AMD EPYC).", "Our DFT code, HSE06 single point with band energies (28 atoms, 18 k-points, bands at 8 k-points): 3.5 min on 16 vCPUs (AMD EPYC).", "Our DFT code, r²SCAN single point with band energies (28 atoms, 64 k-points, bands at 4 k-points): 36 s on 4 vCPUs (AMD EPYC).", "Our DFT code, r²SCAN DFPT Γ-point phonons, permittivity and Born charges with their ground state (28 atoms, 24 k-points, further k-points of its own for the field's response): 1.8 min on 16 vCPUs (Intel Xeon).", "pydefect, finite-size charge corrections, 52 runs: 2 to 11 s each on 4 vCPUs, summing to 2.8 min.", "pydefect, finite-size charge corrections: 4 s on 16 vCPUs (AMD EPYC).", "Our DFT code, DD-RSH-CAM single point of a supercell, 2 runs (112 atoms, 1 k-point): 2.4 to 2.6 min each on 16 vCPUs (Intel Xeon).", "Our DFT code, DD-RSH-CAM further relaxation of a supercell's atoms, 5 runs (112 atoms, 1 k-point): from 9.8 min (5 steps) to 77 min (spin-polarised, 5 steps) on 16 vCPUs (Intel Xeon), summing to 2.7 h.", "Its runs, timed or not, include those on the perfect crystal, and the semilocal search for the defect's structures."]}}